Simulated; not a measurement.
{"material": "amorphous Si₀.₆Hf₀.₄O₂ on Ga₂AsP", "family": "amorphous insulators on silicon, germanium and other cubic channels", "design": {"channel": "Ga2AsP", "host": "Si", "guest": "Hf", "share": 0.4, "nitrogen": 0}, "what": "one cell of amorphous Si₀.₆Hf₀.₄O₂", "formula": "Hf14O70Si21", "method": "Quenched from the melt with the learned potential PET-MAD, which also gave the vibrations, and relaxed with its cell in r²SCAN (our DFT code). The gap with vibrations is from one snapshot, so its difference from the gap at rest is noisy. A gap is at Γ. It passes over one filled level for every 20 anions, and up to as many empty ones that are spread over fewer than ten atoms. The optical permittivity is from r²SCAN in VASP.", "check_against_measurements": {"summary": "This method failed its check, against internal photoemission from one group on 12 channels and photoemission from seven groups on silicon. Between channels, a change in the insulator's conduction edge over the channel's valence edge was 0.68 eV off (root mean square), where 0.5 was allowed and predicting no change gives 0.70. A change of insulator was 0.69 eV off for electrons, against 0.64, and 0.87 for holes, against 0.92. Without silica, both were about twice as far off as predicting no change. Against internal photoemission, the conduction edges of insulators other than silica lay 0.5 eV too low on silicon, on average, and 0.5 eV too high on germanium. Barriers for holes were 0.7 eV too high on average, and Al₂O₃'s and HfO₂'s on silicon 0.9 to 2.3 eV too high. Nine of the alloy channels weren't compared, SiGe among them. The channel's gap, which the barrier for electrons subtracts, is unchecked, as are the density, the permittivity and the bonds.", "properties": {}}, "caveats": ["By our own rule, a cell is partly crystallised if its cations' strongest Bragg peak is over half a perfect crystal's. Glassy ones have 0.15 to 0.4 of it, and some lie between.", "The hybrid's gaps of these glasses can miss those of real films by about 2 eV either way. Silica's is 9.9 eV against a measured 8.9 (Afanas'ev and Stesmans, 2000)."], "quench_ps": 13.8, "partly_crystallised": false, "density_g_cm3": 4.402, "optical_permittivity_zz": 2.641, "gap_ev": {"r2scan": 5.438, "hse06": 6.586, "dielectric_dependent_pbe0": 8.659, "dielectric_dependent_pbe0_with_vibrations": 7.984}, "cations": {"Hf": {"anions_around": 5.929, "median_bond_angstrom": 2.085}, "Si": {"anions_around": 4.0, "median_bond_angstrom": 1.623}}, "largest_force_left_ev_angstrom": 0.046, "structure_from_learned_potential": {"lattice_angstrom": [[11.784, 0.0, 0.0], [0.0, 11.784, 0.0], [0.0, 0.0, 11.784]], "sites_fractional": [["O", 0.181, 0.4983, 0.3501], ["Hf", 0.3241, 0.4976, 0.9725], ["Si", 0.389, 0.0415, 0.3487], ["O", 0.4111, 0.435, 0.1377], ["Hf", 0.3139, 0.8374, 0.5214], ["Hf", 0.1623, 0.3191, 0.6896], ["O", 0.0126, 0.943, 0.8867], ["O", 0.3658, 0.1732, 0.0342], ["O", 0.565, 0.1506, 0.9459], ["O", 0.224, 0.3547, 0.0603], ["O", 0.7162, 0.2188, 0.3004], ["O", 0.6734, 0.9024, 0.9622], ["O", 0.7612, 0.1712, 0.7862], ["Si", 0.6047, 0.295, 0.3229], ["O", 0.0066, 0.8007, 0.7162], ["Si", 0.0251, 0.9323, 0.7514], ["Hf", 0.0765, 0.6913, 0.6156], ["Si", 0.1054, 0.3273, 0.9932], ["Hf", 0.8268, 0.6118, 0.7864], ["Hf", 0.4721, 0.2481, 0.8205], ["O", 0.8937, 0.1405, 0.1973], ["O", 0.9075, 0.4149, 0.5074], ["O", 0.374, 0.3626, 0.872], ["O", 0.4689, 0.5767, 0.9942], ["O", 0.5126, 0.2472, 0.2242], ["Hf", 0.3369, 0.2846, 0.1742], ["Si", 0.741, 0.3077, 0.8021], ["O", 0.9309, 0.0065, 0.6843], ["O", 0.359, 0.9668, 0.6439], ["Si", 0.4969, 0.1927, 0.5436], ["O", 0.2088, 0.0077, 0.9737], ["O", 0.5634, 0.2714, 0.4541], ["O", 0.9478, 0.592, 0.8936], ["O", 0.7606, 0.7602, 0.8046], ["O", 0.8169, 0.3805, 0.7098], ["Si", 0.7662, 0.1091, 0.2372], ["O", 0.1289, 0.8052, 0.0169], ["Si", 0.1315, 0.694, 0.0969], ["Si", 0.2699, 0.0444, 0.7208], ["O", 0.1453, 0.7879, 0.4874], ["O", 0.0085, 0.2825, 0.6539], ["O", 0.4133, 0.1171, 0.4617], ["O", 0.5628, 0.6051, 0.1974], ["Si", 0.2535, 0.3984, 0.4112], ["Si", 0.0948, 0.9343, 0.9965], ["O", 0.2623, 0.2976, 0.3203], ["O", 0.5412, 0.6037, 0.4724], ["O", 0.2079, 0.3612, 0.5331], ["O", 0.0194, 0.616, 0.4599], ["Si", 0.9516, 0.5441, 0.0242], ["O", 0.868, 0.1014, 0.9826], ["O", 0.0036, 0.6403, 0.1053], ["O", 0.6823, 0.0807, 0.1254], ["O", 0.328, 0.6747, 0.4408], ["O", 0.4283, 0.9717, 0.0333], ["Si", 0.7301, 0.4536, 0.9863], ["O", 0.5141, 0.995, 0.2956], ["Hf", 0.6468, 0.5935, 0.3442], ["Si", 0.9611, 0.1155, 0.0804], ["O", 0.2245, 0.1655, 0.6828], ["O", 0.3503, 0.106, 0.2336], ["O", 0.9041, 0.6044, 0.6295], ["Si", 0.2803, 0.6056, 0.7047], ["O", 0.0195, 0.4274, 0.0276], ["O", 0.1316, 0.3313, 0.859], ["O", 0.6703, 0.7638, 0.3301], ["O", 0.6334, 0.4253, 0.3148], ["O", 0.1566, 0.5469, 0.6697], ["O", 0.8199, 0.2083, 0.5617], ["O", 0.3831, 0.5603, 0.6254], ["Hf", 0.507, 0.0882, 0.1291], ["Si", 0.5214, 0.5168, 0.1051], ["Si", 0.9005, 0.5513, 0.4976], ["O", 0.6203, 0.4293, 0.0614], ["O", 0.1594, 0.7364, 0.2245], ["O", 0.5844, 0.1037, 0.6102], ["O", 0.6987, 0.932, 0.5525], ["O", 0.6093, 0.334, 0.7864], ["O", 0.2514, 0.7365, 0.6641], ["O", 0.4347, 0.2484, 0.6515], ["O", 0.7593, 0.002, 0.3211], ["O", 0.4912, 0.855, 0.5065], ["O", 0.5464, 0.8252, 0.7713], ["Si", 0.888, 0.3192, 0.6034], ["Hf", 0.7805, 0.0661, 0.6415], ["Hf", 0.7134, 0.0678, 0.9369], ["Si", 0.6651, 0.8515, 0.8363], ["O", 0.8235, 0.5159, 0.066], ["O", 0.6909, 0.9767, 0.7703], ["O", 0.7122, 0.5314, 0.8733], ["O", 0.2998, 0.5885, 0.8344], ["O", 0.7789, 0.3347, 0.9328], ["O", 0.0544, 0.2103, 0.0451], ["Hf", 0.6399, 0.9062, 0.3888], ["Hf", 0.1641, 0.6599, 0.3667], ["O", 0.7991, 0.5883, 0.4207], ["O", 0.3055, 0.9412, 0.3907], ["Hf", 0.5424, 0.936, 0.6442], ["O", 0.0285, 0.9958, 0.0988], ["Si", 0.3363, 0.0511, 0.9718], ["Si", 0.4129, 0.5698, 0.4913], ["O", 0.1589, 0.9638, 0.7268], ["O", 0.3561, 0.0748, 0.8323], ["O", 0.3806, 0.4541, 0.4269], ["O", 0.2166, 0.5992, 0.055]]}, "structure_after_r2scan": {"lattice_angstrom": [[11.901, -0.381, -0.19], [-0.381, 11.952, 0.164], [-0.19, 0.164, 11.178]], "sites_fractional": [["O", 0.1762, 0.4747, 0.3517], ["Hf", 0.3061, 0.4837, 0.9493], ["Si", 0.387, 0.0393, 0.3418], ["O", 0.4173, 0.4327, 0.1129], ["Hf", 0.3052, 0.8383, 0.5168], ["Hf", 0.1837, 0.3113, 0.7132], ["O", 0.0048, 0.9374, 0.8999], ["O", 0.3736, 0.1822, 0.0179], ["O", 0.5723, 0.1481, 0.9531], ["O", 0.223, 0.3574, 0.0661], ["O", 0.7284, 0.2486, 0.3015], ["O", 0.6782, 0.9133, 0.9904], ["O", 0.7625, 0.172, 0.7862], ["Si", 0.6122, 0.3093, 0.3222], ["O", 0.9873, 0.7922, 0.7241], ["Si", 0.0135, 0.925, 0.7578], ["Hf", 0.0651, 0.706, 0.5982], ["Si", 0.0979, 0.3113, 0.0131], ["Hf", 0.853, 0.6516, 0.7899], ["Hf", 0.4671, 0.2434, 0.8298], ["O", 0.8965, 0.1258, 0.2374], ["O", 0.9017, 0.422, 0.4906], ["O", 0.3475, 0.3461, 0.841], ["O", 0.4532, 0.5666, 0.9477], ["O", 0.5203, 0.2516, 0.2204], ["Hf", 0.3458, 0.284, 0.1739], ["Si", 0.7409, 0.3059, 0.794], ["O", 0.9231, 0.998, 0.6856], ["O", 0.3481, 0.9619, 0.6439], ["Si", 0.5062, 0.1835, 0.5428], ["O", 0.1978, 0.0163, 0.9962], ["O", 0.5708, 0.2757, 0.4583], ["O", 0.9677, 0.6025, 0.9034], ["O", 0.7678, 0.7767, 0.8354], ["O", 0.8184, 0.372, 0.6962], ["Si", 0.765, 0.1255, 0.2681], ["O", 0.1225, 0.8063, 0.0361], ["Si", 0.1529, 0.6852, 0.0934], ["Si", 0.2597, 0.0363, 0.7159], ["O", 0.1405, 0.7924, 0.4709], ["O", 0.028, 0.3184, 0.6505], ["O", 0.4168, 0.1129, 0.4578], ["O", 0.5632, 0.6155, 0.1603], ["Si", 0.2671, 0.3964, 0.4193], ["Si", 0.087, 0.9325, 0.0182], ["O", 0.2857, 0.2964, 0.3303], ["O", 0.5414, 0.6299, 0.4629], ["O", 0.2435, 0.3623, 0.5551], ["O", 0.998, 0.63, 0.4311], ["Si", 0.9658, 0.5337, 0.032], ["O", 0.8774, 0.1075, 0.0041], ["O", 0.0341, 0.613, 0.1285], ["O", 0.6873, 0.0897, 0.1463], ["O", 0.3243, 0.6822, 0.4397], ["O", 0.4181, 0.9774, 0.0444], ["Si", 0.7412, 0.4608, 0.973], ["O", 0.5084, 0.9958, 0.2941], ["Hf", 0.6375, 0.6106, 0.3255], ["Si", 0.9639, 0.1065, 0.117], ["O", 0.2152, 0.1546, 0.6775], ["O", 0.3505, 0.1108, 0.2241], ["O", 0.9032, 0.6085, 0.6226], ["Si", 0.2575, 0.5941, 0.6727], ["O", 0.0178, 0.4138, 0.0247], ["O", 0.116, 0.2834, 0.8776], ["O", 0.6692, 0.7812, 0.3169], ["O", 0.6226, 0.4408, 0.3076], ["O", 0.1554, 0.5697, 0.5717], ["O", 0.8463, 0.2039, 0.5572], ["O", 0.3849, 0.5799, 0.6305], ["Hf", 0.5146, 0.0965, 0.1276], ["Si", 0.5202, 0.5228, 0.0679], ["Si", 0.8892, 0.555, 0.4844], ["O", 0.6202, 0.4448, 0.0312], ["O", 0.2115, 0.7067, 0.2225], ["O", 0.5956, 0.0958, 0.6023], ["O", 0.6876, 0.9143, 0.5718], ["O", 0.6083, 0.3258, 0.7836], ["O", 0.2345, 0.7293, 0.6798], ["O", 0.441, 0.2188, 0.6576], ["O", 0.7375, 0.0358, 0.3755], ["O", 0.4816, 0.8582, 0.51], ["O", 0.5496, 0.8231, 0.7946], ["Si", 0.9025, 0.3253, 0.5971], ["Hf", 0.7805, 0.0665, 0.6356], ["Hf", 0.7223, 0.0757, 0.9495], ["Si", 0.6702, 0.8573, 0.861], ["O", 0.8351, 0.5115, 0.0695], ["O", 0.6928, 0.9809, 0.7848], ["O", 0.7417, 0.542, 0.8541], ["O", 0.2266, 0.5091, 0.7824], ["O", 0.7792, 0.3392, 0.931], ["O", 0.0613, 0.2063, 0.1008], ["Hf", 0.6252, 0.9043, 0.3983], ["Hf", 0.1596, 0.6321, 0.3688], ["O", 0.7815, 0.5924, 0.4137], ["O", 0.298, 0.9398, 0.3783], ["Hf", 0.5402, 0.9326, 0.6592], ["O", 0.0222, 0.9861, 0.1257], ["Si", 0.327, 0.0526, 0.9797], ["Si", 0.4156, 0.5892, 0.4892], ["O", 0.1471, 0.9512, 0.7263], ["O", 0.3458, 0.065, 0.8344], ["O", 0.3859, 0.4745, 0.421], ["O", 0.2211, 0.6089, 0.0095]]}, "run_times": ["r²SCAN and HSE06 on the channel's crystal in our DFT code (8 atoms): 49 s on 16 vCPUs (AMD EPYC).", "melt, quench and vibrations of the glass with PET-MAD, 6 runs (105 atoms): 2,410 to 2,754 s each on 4 vCPUs (AMD EPYC).", "r²SCAN relaxation of the glass in our DFT code, 6 runs (105 atoms): 123 to 707 s each on 16 vCPUs (AMD EPYC, Intel Xeon).", "levels of the glass in our DFT code, once with HSE06 and twice with dielectric-dependent PBE0, 6 runs (105 atoms): 325 to 522 s each on 16 vCPUs (AMD EPYC).", "melt and quench of the insulator on the channel with PET-MAD, 10 runs (235 atoms): 543 to 1,776 s each on 16 vCPUs (AMD EPYC, Intel Xeon).", "r²SCAN relaxation of the stack in our DFT code, 10 runs (235 atoms): 222 to 761 s each on 16 vCPUs (AMD EPYC, Intel Xeon)."]}